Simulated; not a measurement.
{"formula": "CaScAlSiO6", "space_group": "C2", "property": "Seebeck coefficient against doping and temperature", "of": {"carriers": "electrons"}, "method": {"name": "Boltzmann equation at a constant relaxation time, on HSE06's bands with spin–orbit coupling", "program": "The DFT code and BoltzTraP2 26.3.1", "known_error": "In our only tests with gaps over 1 eV in r²SCAN, on three oxides and TiCoSb, whose gaps reach 2.2 eV, it fell short of all 14 measured coefficients, typically by a third. Our tests had bands that were fitted to HSE06's levels at fewer k-points."}, "notes": ["Each mass is that of one parabolic band with as many electrons and the same conductivity or Seebeck coefficient.", "The values without an axis are for grains of all orientations side by side. In so low a symmetry the axes are the conductivity's principal ones, which are found anew at each doping and temperature.", "While one sign of carrier conducts, the coefficient depends on how the relaxation time changes with energy, and not on its length. The second set of values has scattering in proportion to the density of states, which in doped crystals missed measurements by more, nearly always falling short, and sometimes had the wrong sign.", "Doping only moves the Fermi level in the static crystal's bands, which is crude at 10²¹ per cm³. Phonon drag and polarons are left out, and whether the crystal can be so doped or so heated isn't calculated.", "The remaining notes are on the crystal's structure and ground state.", "The gap in r²SCAN is typically 20 to 30% too narrow, by our tests."], "caution": "Some of these results are doubtful; see the notes after them.", "structure": {"cell": {"a": 9.913, "b": 8.987, "c": 5.466, "beta": 106.07}, "sites": [["Ca", "2a", 0, 0, 0], ["Ca", "2b", 0, 0.3779, 0.5], ["Sc", "2a", 0, 0.5903, 0], ["Sc", "2b", 0, 0.7828, 0.5], ["Al", "4c", 0.2109, 0.094, 0.5172], ["Si", "4c", 0.2071, 0.2777, 0.0146], ["O", "4c", 0.1062, 0.5935, 0.3822], ["O", "4c", 0.121, 0.7755, 0.8963], ["O", "4c", 0.1291, 0.9283, 0.4081], ["O", "4c", 0.1386, 0.4386, 0.9254], ["O", "4c", 0.146, 0.1709, 0.7626], ["O", "4c", 0.1475, 0.2117, 0.2439]], "relaxed_in": "r²SCAN", "starting_structure": "a calculated one from the Alexandria database"}, "values": {"net_doping_per_cm3": [1e+18, 1e+19, 1e+20, 1e+21], "seebeck_coefficient_microvolt_per_K": {"300 K": [-716, -518, -320, -131], "600 K": [-782, -583, -385, -189], "900 K": [-810, -611, -413, -213]}, "seebeck_coefficient_with_scattering_by_density_of_states_microvolt_per_K": {"300 K": [-682, -484, -289, -112], "600 K": [-758, -559, -362, -168], "900 K": [-792, -594, -395, -198]}, "seebeck_coefficient_by_axis_microvolt_per_K": {"best conducting": {"300 K": [-734, -536, -338, -148], "600 K": [-799, -600, -402, -204], "900 K": [-820, -622, -423, -222]}, "second": {"300 K": [-693, -495, -296, -100], "600 K": [-748, -550, -351, -154], "900 K": [-783, -584, -386, -189]}, "third": {"300 K": [-693, -494, -297, -103], "600 K": [-753, -554, -356, -160], "900 K": [-787, -588, -390, -192]}}, "conductivity_over_relaxation_time_1e18_per_ohm_m_s": {"300 K": [0.0067, 0.067, 0.66, 6.3], "600 K": [0.0059, 0.059, 0.59, 5.7], "900 K": [0.0051, 0.051, 0.51, 4.9]}, "conductivity_over_relaxation_time_by_axis_1e18_per_ohm_m_s": {"best conducting": {"300 K": [0.011, 0.11, 1.1, 12], "600 K": [0.012, 0.12, 1.2, 12], "900 K": [0.011, 0.11, 1.1, 10]}, "second": {"300 K": [0.0046, 0.046, 0.45, 3.8], "600 K": [0.0032, 0.032, 0.32, 2.8], "900 K": [0.0024, 0.024, 0.24, 2.1]}, "third": {"300 K": [0.0041, 0.041, 0.41, 3.3], "600 K": [0.003, 0.029, 0.29, 2.6], "900 K": [0.0023, 0.023, 0.22, 2.0]}}, "fermi_level_above_the_conduction_band_bottom_eV": {"300 K": [-0.15, -0.09, -0.03, 0.05], "600 K": [-0.36, -0.24, -0.12, 0.02], "900 K": [-0.58, -0.4, -0.22, -0.03]}, "conductivity_mass_in_electron_masses": {"300 K": [4.2, 4.2, 4.3, 4.5], "600 K": [4.8, 4.8, 4.8, 5.0], "900 K": [5.5, 5.5, 5.5, 5.8]}, "seebeck_mass_in_electron_masses": {"300 K": [5.6, 5.6, 5.5, 5.0], "600 K": [4.7, 4.7, 4.6, 4.4], "900 K": [3.9, 3.9, 3.8, 3.6]}, "highest_power_factor_over_relaxation_time_1e10_W_per_m_K2_s": {"300 K": 11, "600 K": 20, "900 K": 22}, "doping_at_that_power_factor_per_cm3": {"300 K": 6e+20, "600 K": 1e+21, "900 K": 1e+21}, "seebeck_coefficient_at_that_power_factor_microvolt_per_K": {"300 K": -166, "600 K": -189, "900 K": -213}, "gap_of_these_bands_eV": 6.71}, "ground_state": {"method": "r²SCAN", "program": "dft", "energy_above_hull_meV_per_atom": 12, "magnetic_order": "none"}, "notes_on_the_results": {"notes": ["HSE06's levels were calculated at every k-point. A rough fit to them, from r²SCAN's bands, served only to choose the first of those k-points.", "The bands have a gap of 6.71 eV, against a gap of 5.35 eV in r²SCAN with spin–orbit coupling.", "Within 0.3 eV of their bottom, the conduction bands have minima at the zone-boundary point k = (0, 0, 0.5) (one valley), at the zone-boundary point k = (0, 0, 0.5) (one valley, 0.08 eV higher) and at Γ (one valley, 0.11 eV higher). Here k is in the reciprocal axes of the conventional cell. Valleys with a barrier of under 15 meV between them count as one. Where two bands cross, the interpolation can make the crossing look like a valley.", "The sums count the calculated bands' states within 1.2 eV of the band edges, with BoltzTraP2's limit on the Fermi function's argument (fd._FD_XMAX) set to 60. For the second set, our script finds the mean squared velocity at each energy in bins of 0.005 meV, on up to eight randomly shifted k-meshes.", "BoltzTraP2 interpolated the bands from 120 k-points that symmetry leaves distinct, and misses further points near the edges by about 2 meV. As a check, the sums were repeated with those further points in the interpolation, with other random shifts. That changes the given tables of Seebeck coefficients and conductivities by 2% or less, with a coefficient's size taken as at least 86 μV/K and at most 500.", "The highest power factor is sought among the dopings of 10¹⁷ to 10²¹ per cm³ that give the coefficient the carriers' own sign, and leave the Fermi level within 0.5 eV of the gap. At 600 and 900 K it is still rising at one of those limits."]}, "run_times": {"this_property": ["r²SCAN+SOC single point with band energies, 4 runs (20 atoms, 45 k-points): from 20 s (bands at 8 k-points) to 64 s (bands at 74 k-points) on 16 vCPUs (AMD EPYC), summing to 2.6 min.", "Gaussian-process model of a hybrid's correction to the bands, 5 runs: 1 to 3 s each on 4 vCPUs (AMD EPYC), summing to 10 s.", "HSE06+SOC single point with band energies, 4 runs (20 atoms, 18 k-points, light settings): from 2.5 min (bands at 12 k-points) to 3.8 min (bands at 18 k-points) on 16 vCPUs (AMD EPYC), summing to 12 min.", "HSE06+SOC single point with band energies, 4 runs (20 atoms, 18 k-points, light settings): from 3.0 min (bands at 5 k-points) to 51 min (bands at 73 k-points) on 16 vCPUs (Intel Xeon), summing to 86 min.", "BoltzTraP2, band interpolation and Boltzmann transport, 2 runs (20 atoms, 30 bands): 59 s (160 irreducible k-points) and 63 s (120 irreducible k-points) on 4 vCPUs (Intel Xeon).", "BoltzTraP2, band interpolation and search for valleys (20 atoms, 30 bands, 120 irreducible k-points): 4 s on 4 vCPUs (Intel Xeon).", "Together these used 27 vCPU-hours."]}}